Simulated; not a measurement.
{"formula": "Na4SiSe4", "space_group": "Pnma", "property": "electric field gradients and quadrupole couplings", "method": {"name": "r²SCAN+rVV10", "program": "dft", "known_error": "In our tests on 74 crystals, 83 quadrupole couplings of various elements lay typically 10% from the measured ones, and within 25% four times in five, though small ones can be far off."}, "notes": ["The gradients are for atoms at rest. Vzz is the tensor's principal value of largest size. A coupling is the size of eQVzz/h, for the isotope's tabulated quadrupole moment Q (Stone, IAEA, INDC(NDS)-0833, 2021). A site's number counts its element's sites in the structure's order.", "The remaining notes are on the crystal's structure and ground state.", "A real form can lie above another if it is made at high pressure or temperature. DFT can also misrank two forms, as r²SCAN puts rutile above anatase, and hcp Co above bcc.", "The gap in r²SCAN+rVV10 is typically 20 to 30% too narrow, by our tests."], "caution": "Some of these results are doubtful; see the notes after them.", "structure": {"cell": {"a": 14.129, "b": 9.091, "c": 7.121}, "sites": [["Na", "4a", 0, 0, 0], ["Na", "4c", 0.0477, 0.25, 0.5033], ["Na", "8d", 0.2342, 0.5518, 0.6397], ["Si", "4c", 0.3338, 0.25, 0.7251], ["Se", "4c", 0.1793, 0.25, 0.8239], ["Se", "4c", 0.3579, 0.25, 0.4087], ["Se", "8d", 0.0953, 0.5464, 0.3456]], "relaxed_in": "r²SCAN+rVV10", "starting_structure": "a measured one from the Crystallography Open Database"}, "values": {"sites": {"Na1": {"Vzz_1e21_V_per_m2": -1.44, "asymmetry": 0.97, "isotope": "23Na", "quadrupole_coupling_size_MHz": 3.62, "highest_NQR_line_MHz": 2.07}, "Na2": {"Vzz_1e21_V_per_m2": 0.43, "asymmetry": 0.36, "Vzz_axis": "along c", "isotope": "23Na", "quadrupole_coupling_size_MHz": 1.09, "highest_NQR_line_MHz": 0.558}, "Na3": {"Vzz_1e21_V_per_m2": -0.77, "asymmetry": 0.46, "Vzz_axis": "towards a neighbouring Se", "isotope": "23Na", "quadrupole_coupling_size_MHz": 1.93, "highest_NQR_line_MHz": 0.997}, "Si": {"Vzz_1e21_V_per_m2": 0.47, "asymmetry": 0.72}, "Se1": {"Vzz_1e21_V_per_m2": 27.4, "asymmetry": 0.07}, "Se2": {"Vzz_1e21_V_per_m2": 27.5, "asymmetry": 0.09}, "Se3": {"Vzz_1e21_V_per_m2": 27.1, "asymmetry": 0.12}}}, "ground_state": {"method": "r²SCAN+rVV10", "program": "dft", "energy_above_hull_meV_per_atom": 14, "magnetic_order": "none"}, "notes_on_the_results": {"notes": ["Where the asymmetry is near 1, Vzz's sign and axis say little.", "The remaining notes are on the crystal's structure and ground state.", "The crystal lies 14 meV per atom above another structure of this formula, one built by analogy with a form of Cs₄SiSe₄, in space group P-43n."]}, "run_times": {"this_property": ["r²SCAN+rVV10 single point with electric field gradients (36 atoms, 48 k-points): 32 s on 16 vCPUs (AMD EPYC)."]}}